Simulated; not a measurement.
{"material": "HfB₂ on CdS(0001)", "family": "semiconductors under one contact", "design": {"semiconductor": "CdS", "face": "(0001)", "contact": "HfB2"}, "name": "HfB₂ on CdS(0001)", "semiconductor": "CdS", "semiconductor_face": "(0001)", "contact": "HfB2", "contact_structure": "AlB₂ type", "contact_space_group": "P6/mmm", "spin": "none, so any magnetic order is left out", "terminating_element": null, "segregated_element": null, "method": "Periodic cells of alternating semiconductor and contact, each with two interfaces and its own orientation of the contact, which takes the strain. The learned potential PET-MAD chose each cell's endings and arrangement. Our DFT code then relaxed all but the semiconductor's middle in r²SCAN (PAW, 480 eV). A barrier joins r²SCAN's Fermi level to the bulk's HSE06 band edges through the electrostatic potential in that middle, with spin–orbit coupling in the valence edge. It is the named face's, and the interface energy is the mean of that face's and the opposite one's. The interface energy is against the bulk semiconductor and the strained contact, whose strain energy is the learned potential's, at the chemical potentials given, which are in the middle of any range that is left free, and against the pure element for any added atoms. That with no reservoir has each cell at the potentials that favour it least, of those that the two crystals allow. A relaxation has settled once its forces are under 0.12 eV/Å and the next step promises under 0.03 eV, or once they are under 0.35 eV/Å and two steps have gained under 0.03 eV.", "check_against_measurements": {"summary": "The calculated electron barriers were compared with 84 published values, for cleanly laid metals and a few silicides on 16 semiconductors, and their difference between two semiconductors under one contact was 0.42 eV off (root mean square), or 0.38 eV without two partly finished cases. Diamond, SiC, GaN and ZnO were then set aside, as their barriers had been 0.6 to 1.2 eV off in separate checks of changing the contact, and on the other eleven it was 0.30 eV off, against 0.58 eV for predicting none, with barriers that were 0.16 eV too low on average, and nearly 0.4 eV on ZnS, ZnTe and CdTe. The difference between two contacts on one III–V crystal was worse than predicting none, and so was that between two nitrides or other such compounds on Si or Ge. On Ge, counting a later comparison, six of the seven contacts that were calculated under 0.35 eV measure 0.49 to 0.60. The ordered alloys, InAs, GaSb, AlSb, AlP, BP, BAs, BeTe, CdSe, the polar faces of CdS, compound contacts on any of these but Si and Ge, hole barriers, interface energies and the effect of changing the face are unchecked.", "properties": {"electron barrier": {"bar": "missed, with an error in a change of 0.42 eV, against a bar of 0.40 and 1.50 for predicting no change, once two partly finished cases are counted", "least_change_taken_as_resolved": "0.45 eV"}}, "failed": {"a barrier's change between two contacts on one III–V crystal": "an error in a change of 0.22 eV, against a bar of 0.40 and 0.17 for predicting no change", "a barrier's change between two nitrides or other such compounds on Si or Ge": "an error in a change of 0.36 eV, against a bar of 0.40 and 0.26 for predicting no change"}}, "notes": ["with one cell, the barrier is that of the arrangement found, and another search could give a different one", "on this polar face the barrier is rough, as the potential's slope in the semiconductor's middle is followed in a straight line to the face", "every interface is clean and at 0 K; the search lets the outer 3 to 4 Å of each crystal mix, which for a reactive metal can take up most or all of the contact, as that may be only 11 Å thick", "the search is short and can miss the lowest arrangement, and the barriers have no image lowering or band bending", "the k-mesh is shifted to leave out the zone's centre, so states at a band's very edge aren't sampled; a negative barrier means that the Fermi level lies in the band, and its size is rough", "VASP supplied the band edges' small steps from the k-mesh to the true extrema, and the spin–orbit shift", "the search could add or remove outer atoms, so the element that meets the contact needn't be the one that usually ends this face"], "caution": "Some of these results are doubtful; see the notes after them.", "electron_barrier_eV": 0.64, "hole_barrier_eV": 1.52, "hse06_band_gap_eV": 2.16, "interface_energy_J_per_m2": 0.02, "interface_energy_with_no_reservoir_J_per_m2": 2.38, "values_are": "means over the cells", "cells_without_a_result": 0, "barrier_standard_error_eV": 0.14, "barrier_standard_error_is": "from the 0.14 eV by which such a contact's cells usually scatter", "chemical_potentials_against_the_elements_eV": {"Cd": -0.81, "S": -0.81, "Hf": -1.6, "B": -0.8}, "cells": [{"contact_face": "(0001)", "contact_strains_percent": [0.5, 0.5], "area_angstrom2": 60.2, "formula": "B56Cd27Hf35S35", "electron_barrier_eV": 0.64, "hole_barrier_eV": 1.52, "interface_energy_J_per_m2": 0.02, "rough_electron_barrier_at_the_opposite_face_eV": 0.05, "k_mesh": [4, 4, 1], "largest_force_eV_per_angstrom": 0.07, "relaxation_settled": true, "thickest_mixed_layer_angstrom": 0.0, "contact_atoms": 91, "contact_atoms_over_3.6_angstrom_from_the_semiconductors": 66, "structure_from_the_learned_potential": {"lattice_angstrom": [[8.341, 0.0, 0.0], [-4.17, 7.223, 0.0], [3.365, 1.076, 40.783]], "species": ["B", "B", "B", "B", "B", "B", "B", "B", "B", "B", "B", "B", "B", "B", "Hf", "Hf", "Hf", "Hf", "Hf", "Hf", "Hf", "S", "S", "S", "S", "S", "Cd", "Cd", "Cd", "S", "S", "S", "S", "Cd", "Cd", "Cd", "Cd", "S", "S", "S", "S", "Cd", "Cd", "Cd", "Cd", "S", "S", "S", "S", "Cd", "Cd", "Cd", "Cd", "S", "S", "S", "S", "Cd", "Cd", "Cd", "Cd", "S", "S", "S", "S", "Cd", "Cd", "Cd", "Cd", "S", "S", "S", "S", "Cd", "Cd", "Cd", "Cd", "S", "S", "S", "S", "S", "S", "Hf", "Hf", "Hf", "Hf", "Hf", "Hf", "Hf", "B", "B", "B", "B", "B", "B", "B", "B", "B", "B", "B", "B", "B", "B", "Hf", "Hf", "Hf", "Hf", "Hf", "Hf", "Hf", "B", "B", "B", "B", "B", "B", "B", "B", "B", "B", "B", "B", "B", "B", "Hf", "Hf", "Hf", "Hf", "Hf", "Hf", "Hf", "B", "B", "B", "B", "B", "B", "B", "B", "B", "B", "B", "B", "B", "B", "Hf", "Hf", "Hf", "Hf", "Hf", "Hf", "Hf"], "cartesian_positions_angstrom": [[6.171, 2.71, -15.711], [0.218, 0.648, -15.707], [-1.568, 5.809, -15.708], [3.787, 4.775, -15.705], [3.199, 1.675, -15.704], [0.814, 3.739, -15.697], [1.415, 6.84, -15.695], [-0.37, 2.372, -15.682], [5.57, 4.438, -15.679], [2.017, 0.304, -15.669], [4.987, 1.331, -15.668], [3.19, 6.496, -15.668], [2.598, 3.392, -15.664], [0.219, 5.46, -15.661], [-3.351, 6.15, -14.037], [-0.996, 4.083, -14.033], [6.786, 1.017, -14.025], [4.376, 3.057, -14.022], [2.01, 5.116, -13.99], [1.41, 2.0, -13.989], [-0.365, 7.187, -13.98], [0.72, 3.678, -12.282], [3.826, 4.791, -12.271], [3.205, 1.688, -12.267], [1.516, 6.933, -12.256], [-1.588, 5.801, -12.253], [0.258, 0.444, -11.527], [6.012, 2.943, -11.517], [0.516, 5.364, -10.372], [6.273, 3.565, -9.066], [0.119, 0.123, -9.04], [2.078, 3.775, -8.89], [0.046, 7.188, -8.719], [4.139, 2.481, -8.075], [-2.102, 6.004, -8.046], [0.076, 2.493, -8.023], [2.306, 6.154, -7.954], [2.085, 6.019, -5.5], [4.17, 2.408, -5.5], [-2.085, 6.019, -5.5], [0.0, 2.408, -5.5], [0.0, 0.0, -4.666], [-2.085, 3.612, -4.666], [4.17, 0.0, -4.666], [2.085, 3.612, -4.666], [0.0, 0.0, -2.112], [-2.085, 3.612, -2.112], [4.17, 0.0, -2.112], [2.085, 3.612, -2.112], [2.085, 6.019, -1.277], [4.17, 2.408, -1.277], [-2.085, 6.019, -1.277], [0.0, 2.408, -1.277], [2.085, 6.019, 1.277], [4.17, 2.408, 1.277], [-2.085, 6.019, 1.277], [0.0, 2.408, 1.277], [0.0, 0.0, 2.112], [-2.085, 3.612, 2.112], [4.17, 0.0, 2.112], [2.085, 3.612, 2.112], [0.0, 0.0, 4.666], [-2.085, 3.612, 4.666], [4.17, 0.0, 4.666], [2.085, 3.612, 4.666], [2.085, 6.019, 5.5], [4.17, 2.408, 5.5], [-2.085, 6.019, 5.5], [0.0, 2.408, 5.5], [4.185, 2.35, 8.039], [2.043, 6.033, 8.039], [-2.044, 6.05, 8.039], [0.004, 2.408, 8.146], [4.175, 7.178, 8.789], [6.217, 3.631, 8.791], [2.133, 3.633, 8.788], [0.004, 7.215, 9.084], [2.347, 0.419, 11.3], [0.553, 5.431, 11.3], [5.452, 1.371, 11.298], [2.904, 3.435, 11.316], [-2.336, 4.405, 11.316], [3.613, 6.606, 11.316], [2.38, 5.173, 13.001], [4.76, 3.084, 13.001], [-2.962, 6.188, 13.002], [4.172, 0.0, 13.003], [-0.594, 4.128, 13.047], [7.151, 1.03, 13.047], [1.79, 2.064, 13.048], [4.173, 4.813, 14.673], [1.792, 6.885, 14.682], [3.57, 1.716, 14.682], [-1.183, 5.84, 14.682], [6.543, 2.751, 14.693], [0.605, 0.673, 14.693], [1.202, 3.794, 14.694], [3.583, 6.534, 14.722], [-2.383, 4.466, 14.722], [2.98, 3.444, 14.722], [5.361, 1.376, 14.723], [0.602, 5.507, 14.724], [2.388, 0.339, 14.723], [0.003, 2.407, 14.728], [7.151, 1.031, 16.437], [1.792, 2.063, 16.437], [-0.593, 4.129, 16.438], [-2.975, 6.188, 16.439], [4.766, 3.096, 16.439], [2.389, 5.162, 16.439], [4.174, 0.0, 16.44], [5.367, 1.376, 18.168], [0.005, 2.408, 18.167], [-2.378, 4.471, 18.168], [3.58, 6.536, 18.168], [2.983, 3.44, 18.168], [0.601, 5.504, 18.168], [2.388, 0.344, 18.168], [1.793, 6.879, 18.168], [0.601, 0.687, 18.167], [6.559, 2.751, 18.168], [4.176, 4.815, 18.168], [3.58, 1.719, 18.168], [1.197, 3.783, 18.167], [-1.186, 5.847, 18.168], [7.155, 1.033, 19.9], [1.792, 2.065, 19.899], [-0.59, 4.129, 19.9], [-2.974, 6.193, 19.899], [4.771, 3.097, 19.899], [2.388, 5.161, 19.899], [4.176, 0.001, 19.899], [5.369, 1.377, 21.631], [0.007, 2.41, 21.63], [-2.377, 4.474, 21.63], [3.582, 6.537, 21.631], [2.985, 3.441, 21.63], [0.603, 5.504, 21.63], [2.39, 0.346, 21.63], [1.794, 6.88, 21.63], [0.603, 0.689, 21.63], [6.56, 2.752, 21.63], [4.178, 4.816, 21.63], [3.581, 1.721, 21.63], [1.199, 3.784, 21.63], [-1.185, 5.848, 21.63], [7.159, 1.034, 23.364], [1.793, 2.066, 23.365], [-0.592, 4.13, 23.362], [-2.973, 6.194, 23.366], [4.775, 3.099, 23.362], [2.392, 5.164, 23.363], [4.176, 0.004, 23.364]]}, "structure_relaxed_in_r2scan": {"lattice_angstrom": [[8.341, 0.0, 0.0], [-4.17, 7.223, 0.0], [3.352, 1.078, 40.831]], "species": ["B", "B", "B", "B", "B", "B", "B", "B", "B", "B", "B", "B", "B", "B", "Hf", "Hf", "Hf", "Hf", "Hf", "Hf", "Hf", "S", "S", "S", "S", "S", "Cd", "Cd", "Cd", "S", "S", "S", "S", "Cd", "Cd", "Cd", "Cd", "S", "S", "S", "S", "Cd", "Cd", "Cd", "Cd", "S", "S", "S", "S", "Cd", "Cd", "Cd", "Cd", "S", "S", "S", "S", "Cd", "Cd", "Cd", "Cd", "S", "S", "S", "S", "Cd", "Cd", "Cd", "Cd", "S", "S", "S", "S", "Cd", "Cd", "Cd", "Cd", "S", "S", "S", "S", "S", "S", "Hf", "Hf", "Hf", "Hf", "Hf", "Hf", "Hf", "B", "B", "B", "B", "B", "B", "B", "B", "B", "B", "B", "B", "B", "B", "Hf", "Hf", "Hf", "Hf", "Hf", "Hf", "Hf", "B", "B", "B", "B", "B", "B", "B", "B", "B", "B", "B", "B", "B", "B", "Hf", "Hf", "Hf", "Hf", "Hf", "Hf", "Hf", "B", "B", "B", "B", "B", "B", "B", "B", "B", "B", "B", "B", "B", "B", "Hf", "Hf", "Hf", "Hf", "Hf", "Hf", "Hf"], "cartesian_positions_angstrom": [[6.175, 2.712, -15.736], [0.224, 0.645, -15.73], [-1.561, 5.808, -15.733], [3.787, 4.774, -15.733], [3.202, 1.672, -15.728], [0.819, 3.736, -15.728], [1.415, 6.836, -15.722], [-0.367, 2.365, -15.697], [5.578, 4.429, -15.7], [2.019, 0.299, -15.695], [4.989, 1.332, -15.693], [3.198, 6.491, -15.693], [2.601, 3.393, -15.689], [0.226, 5.46, -15.685], [-3.344, 6.136, -14.046], [-0.984, 4.088, -14.049], [6.788, 1.004, -14.045], [4.367, 3.057, -14.03], [2.011, 5.108, -13.993], [1.417, 2.003, -14.01], [-0.364, 7.191, -13.995], [0.697, 3.632, -12.267], [3.819, 4.789, -12.26], [3.204, 1.674, -12.261], [1.525, 6.947, -12.261], [-1.593, 5.793, -12.246], [0.294, 0.437, -11.522], [5.989, 2.965, -11.512], [0.501, 5.403, -10.449], [6.263, 3.569, -9.016], [0.115, 0.131, -8.998], [2.067, 3.794, -8.892], [0.041, 7.192, -8.712], [4.111, 2.482, -8.1], [-2.103, 6.001, -8.061], [0.072, 2.51, -8.034], [2.289, 6.164, -7.968], [2.085, 6.019, -5.5], [4.17, 2.408, -5.5], [-2.085, 6.019, -5.5], [0.0, 2.408, -5.5], [0.0, 0.0, -4.666], [-2.085, 3.612, -4.666], [4.17, 0.0, -4.666], [2.085, 3.612, -4.666], [0.0, 0.0, -2.112], [-2.085, 3.612, -2.112], [4.17, 0.0, -2.112], [2.085, 3.612, -2.112], [2.085, 6.019, -1.277], [4.17, 2.408, -1.277], [-2.085, 6.019, -1.277], [0.0, 2.408, -1.277], [2.085, 6.019, 1.277], [4.17, 2.408, 1.277], [-2.085, 6.019, 1.277], [0.0, 2.408, 1.277], [0.0, 0.0, 2.112], [-2.085, 3.612, 2.112], [4.17, 0.0, 2.112], [2.085, 3.612, 2.112], [0.0, 0.0, 4.666], [-2.085, 3.612, 4.666], [4.17, 0.0, 4.666], [2.085, 3.612, 4.666], [2.085, 6.019, 5.5], [4.17, 2.408, 5.5], [-2.085, 6.019, 5.5], [0.0, 2.408, 5.5], [4.19, 2.351, 8.016], [2.041, 6.034, 8.015], [-2.039, 6.051, 8.014], [0.008, 2.406, 8.117], [4.182, 7.172, 8.805], [6.222, 3.629, 8.808], [2.136, 3.634, 8.804], [0.008, 7.217, 9.128], [2.338, 0.42, 11.271], [0.564, 5.417, 11.268], [5.46, 1.378, 11.274], [2.913, 3.433, 11.29], [-2.328, 4.41, 11.289], [3.614, 6.614, 11.292], [2.382, 5.159, 12.991], [4.774, 3.087, 12.989], [-2.969, 6.188, 12.992], [4.177, 0.002, 12.989], [-0.6, 4.157, 13.036], [7.134, 1.004, 13.042], [1.824, 2.059, 13.038], [4.174, 4.814, 14.676], [1.79, 6.882, 14.694], [3.576, 1.717, 14.69], [-1.183, 5.846, 14.696], [6.551, 2.753, 14.695], [0.602, 0.68, 14.692], [1.2, 3.79, 14.69], [3.583, 6.533, 14.726], [-2.381, 4.468, 14.726], [2.983, 3.444, 14.729], [5.358, 1.378, 14.73], [0.609, 5.51, 14.726], [2.391, 0.332, 14.725], [0.006, 2.407, 14.718], [7.152, 1.031, 16.437], [1.79, 2.061, 16.442], [-0.591, 4.128, 16.44], [-2.978, 6.189, 16.444], [4.77, 3.098, 16.442], [2.388, 5.154, 16.442], [4.173, 0.002, 16.445], [5.364, 1.376, 18.185], [0.004, 2.408, 18.186], [-2.378, 4.472, 18.184], [3.579, 6.537, 18.184], [2.983, 3.439, 18.186], [0.6, 5.504, 18.183], [2.386, 0.343, 18.182], [1.791, 6.88, 18.176], [0.599, 0.688, 18.176], [6.557, 2.751, 18.175], [4.175, 4.815, 18.174], [3.576, 1.72, 18.176], [1.195, 3.783, 18.171], [-1.187, 5.846, 18.175], [7.153, 1.03, 19.912], [1.79, 2.065, 19.912], [-0.593, 4.128, 19.915], [-2.976, 6.193, 19.91], [4.771, 3.098, 19.91], [2.389, 5.158, 19.909], [4.175, 0.002, 19.91], [5.366, 1.378, 21.647], [0.005, 2.41, 21.646], [-2.379, 4.474, 21.648], [3.578, 6.537, 21.648], [2.983, 3.442, 21.65], [0.599, 5.506, 21.648], [2.387, 0.346, 21.647], [1.791, 6.882, 21.638], [0.6, 0.69, 21.639], [6.558, 2.753, 21.639], [4.174, 4.816, 21.638], [3.578, 1.723, 21.638], [1.195, 3.787, 21.637], [-1.188, 5.849, 21.638], [7.154, 1.034, 23.379], [1.789, 2.068, 23.384], [-0.597, 4.133, 23.381], [-2.98, 6.194, 23.383], [4.773, 3.093, 23.38], [2.39, 5.163, 23.38], [4.174, 0.003, 23.379]]}}], "notes_on_the_results": {"notes": ["in cell 1 the two interfaces together are rich in the semiconductor's anions, as the search could choose among a face's endings and add atoms; a real contact with fewer to draw on could have another barrier", "the search could add or remove atoms at the chemical potentials given, as if from a reservoir, and the interface energy includes what that gained; had the two crystals been their only source, with pure elements left over, the same cells would give 2.38 J/m², or less if those elements reacted in turn", "the calculated gap is 0.2 to 0.4 eV narrower than the measured one"]}, "run_times": ["structure search with the learned potential PET-MAD, 2 runs (110 to 153 atoms): 610 to 714 s each on 16 vCPUs (AMD EPYC).", "r²SCAN relaxation in our DFT code (153 atoms): 188 s on 16 vCPUs (AMD EPYC).", "r²SCAN single point in our DFT code (153 atoms): 2,303 s on 16 vCPUs (Intel Xeon)."]}